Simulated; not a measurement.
{"series": "dissociative adsorption, as the site changes (reaction: SiHCl₃(g) → SiCl₃* + H*; crystal: Si; face: (001)-2×1; cover of the other sites: none)", "what_changes": "the site", "about": "These values are gathered from the members' own records, and the series may have further members that aren't given here. A pair of members is compared in the methods that have both. The methods disagree on it if two put it in opposite orders, each by more than any stated margin, and it's otherwise too close to tell if one is within that margin. Signs are counted likewise. A percentage is null where the mean size is within the margin. Agreement between methods doesn't show that they're right.", "quantities": [{"quantity": "the barrier from the lowest earlier minimum on the surface to the saddle, in eV", "methods_and_checks": ["Plane-wave PAW DFT on slabs in the DFT code, with no zero-point terms. A learned potential proposed the structures, r²SCAN+rVV10 converged them, and any other method is a single point on those. This sort of step missed our check against measurements. Against 3 measured activation energies of hydrides' and HCl's sticking on Si(001) and Ge(001), with zero-point terms added and the lowest of our mechanisms for each, r²SCAN+rVV10 was off by 0.33 eV on average (98% of their mean size), and too low in each. On the same structures the error was 0.26 eV (77%) in HSE06-D3(BJ), 0.21 eV (62%) in rev-vdW-DF2, 0.19 eV (57%) in RPBE. An apparent activation energy of sticking is only a rough measure of the saddle's energy from the gas. RPBE has no dispersion term, so can put a state that dispersion binds, as it does a large adsorbed molecule, far too high. The methods' agreement is therefore also counted without it."], "members": [{"member": "at neighbouring atoms of two dimers in one row (bare Si and bare Si)", "note": "Its own record lists a doubt.", "r²SCAN+rVV10": 0.28, "HSE06-D3(BJ)": 0.22, "rev-vdW-DF2": 0.23, "RPBE": 0.34}, {"member": "at the two atoms of one dimer (bare Si and bare Si)", "r²SCAN+rVV10": 0.33, "HSE06-D3(BJ)": 0.3, "rev-vdW-DF2": 0.35, "RPBE": 0.44}], "agreement": {"margin": 0.03, "all methods but RPBE": {"on_each_member's_sign": {"agree": 2, "disagree": 0}, "on_each_pair's_order": {"agree": 1, "disagree": 0}}, "all methods": {"on_each_member's_sign": {"agree": 2, "disagree": 0}, "on_each_pair's_order": {"agree": 1, "disagree": 0}}, "HSE06-D3(BJ) against r²SCAN+rVV10": {"on_each_member's_sign": {"agree": 2, "disagree": 0}, "on_each_pair's_order": {"agree": 1, "disagree": 0}, "mean_difference": -0.045, "mean_absolute_difference_as_percent_of_the_mean_size": 14.8, "mean_absolute_difference_in_changes_between_members_as_percent_of_their_mean_size": 60.0}, "rev-vdW-DF2 against r²SCAN+rVV10": {"on_each_member's_sign": {"agree": 2, "disagree": 0}, "on_each_pair's_order": {"agree": 1, "disagree": 0}, "mean_difference": -0.015, "mean_absolute_difference_as_percent_of_the_mean_size": 11.5, "mean_absolute_difference_in_changes_between_members_as_percent_of_their_mean_size": 140.0}, "RPBE against r²SCAN+rVV10": {"on_each_member's_sign": {"agree": 2, "disagree": 0}, "on_each_pair's_order": {"agree": 1, "disagree": 0}, "mean_difference": 0.085, "mean_absolute_difference_as_percent_of_the_mean_size": 27.9, "mean_absolute_difference_in_changes_between_members_as_percent_of_their_mean_size": 100.0}}}, {"quantity": "the largest rise on the whole way from the reactants to the products, any desorption included, in eV", "methods_and_checks": ["Plane-wave PAW DFT on slabs in the DFT code, with no zero-point terms. A learned potential proposed the structures, r²SCAN+rVV10 converged them, and any other method is a single point on those. This sort of step missed our check against measurements. Against 3 measured activation energies of hydrides' and HCl's sticking on Si(001) and Ge(001), with zero-point terms added and the lowest of our mechanisms for each, r²SCAN+rVV10 was off by 0.33 eV on average (98% of their mean size), and too low in each. On the same structures the error was 0.26 eV (77%) in HSE06-D3(BJ), 0.21 eV (62%) in rev-vdW-DF2, 0.19 eV (57%) in RPBE. An apparent activation energy of sticking is only a rough measure of the saddle's energy from the gas. RPBE has no dispersion term, so can put a state that dispersion binds, as it does a large adsorbed molecule, far too high. The methods' agreement is therefore also counted without it."], "members": [{"member": "at neighbouring atoms of two dimers in one row (bare Si and bare Si)", "note": "Its own record lists a doubt.", "r²SCAN+rVV10": 0.28, "HSE06-D3(BJ)": 0.22, "rev-vdW-DF2": 0.23, "RPBE": 0.51}, {"member": "at the two atoms of one dimer (bare Si and bare Si)", "r²SCAN+rVV10": 0.33, "HSE06-D3(BJ)": 0.3, "rev-vdW-DF2": 0.35, "RPBE": 0.6}], "agreement": {"margin": 0.03, "all methods but RPBE": {"on_each_member's_sign": {"agree": 2, "disagree": 0}, "on_each_pair's_order": {"agree": 1, "disagree": 0}}, "all methods": {"on_each_member's_sign": {"agree": 2, "disagree": 0}, "on_each_pair's_order": {"agree": 1, "disagree": 0}}, "HSE06-D3(BJ) against r²SCAN+rVV10": {"on_each_member's_sign": {"agree": 2, "disagree": 0}, "on_each_pair's_order": {"agree": 1, "disagree": 0}, "mean_difference": -0.045, "mean_absolute_difference_as_percent_of_the_mean_size": 14.8, "mean_absolute_difference_in_changes_between_members_as_percent_of_their_mean_size": 60.0}, "rev-vdW-DF2 against r²SCAN+rVV10": {"on_each_member's_sign": {"agree": 2, "disagree": 0}, "on_each_pair's_order": {"agree": 1, "disagree": 0}, "mean_difference": -0.015, "mean_absolute_difference_as_percent_of_the_mean_size": 11.5, "mean_absolute_difference_in_changes_between_members_as_percent_of_their_mean_size": 140.0}, "RPBE against r²SCAN+rVV10": {"on_each_member's_sign": {"agree": 2, "disagree": 0}, "on_each_pair's_order": {"agree": 1, "disagree": 0}, "mean_difference": 0.25, "mean_absolute_difference_as_percent_of_the_mean_size": 82.0, "mean_absolute_difference_in_changes_between_members_as_percent_of_their_mean_size": 80.0}}}, {"quantity": "the saddle's energy from the gas, in eV", "methods_and_checks": ["Plane-wave PAW DFT on slabs in the DFT code, with no zero-point terms. A learned potential proposed the structures, r²SCAN+rVV10 converged them, and any other method is a single point on those. This sort of step missed our check against measurements. Against 3 measured activation energies of hydrides' and HCl's sticking on Si(001) and Ge(001), with zero-point terms added and the lowest of our mechanisms for each, r²SCAN+rVV10 was off by 0.33 eV on average (98% of their mean size), and too low in each. On the same structures the error was 0.26 eV (77%) in HSE06-D3(BJ), 0.21 eV (62%) in rev-vdW-DF2, 0.19 eV (57%) in RPBE. An apparent activation energy of sticking is only a rough measure of the saddle's energy from the gas. RPBE has no dispersion term, so can put a state that dispersion binds, as it does a large adsorbed molecule, far too high. The methods' agreement is therefore also counted without it."], "members": [{"member": "at neighbouring atoms of two dimers in one row (bare Si and bare Si)", "note": "Its own record lists a doubt.", "r²SCAN+rVV10": -0.13, "HSE06-D3(BJ)": -0.33, "rev-vdW-DF2": -0.17, "RPBE": 0.51}, {"member": "at the two atoms of one dimer (bare Si and bare Si)", "r²SCAN+rVV10": -0.08, "HSE06-D3(BJ)": -0.24, "rev-vdW-DF2": -0.04, "RPBE": 0.6}], "agreement": {"margin": 0.03, "all methods but RPBE": {"on_each_member's_sign": {"agree": 2, "disagree": 0}, "on_each_pair's_order": {"agree": 1, "disagree": 0}}, "all methods": {"on_each_member's_sign": {"agree": 0, "disagree": 2}, "on_each_pair's_order": {"agree": 1, "disagree": 0}}, "HSE06-D3(BJ) against r²SCAN+rVV10": {"on_each_member's_sign": {"agree": 2, "disagree": 0}, "on_each_pair's_order": {"agree": 1, "disagree": 0}, "mean_difference": -0.18, "mean_absolute_difference_as_percent_of_the_mean_size": 171.4, "mean_absolute_difference_in_changes_between_members_as_percent_of_their_mean_size": 80.0}, "rev-vdW-DF2 against r²SCAN+rVV10": {"on_each_member's_sign": {"agree": 2, "disagree": 0}, "on_each_pair's_order": {"agree": 1, "disagree": 0}, "mean_difference": 0.0, "mean_absolute_difference_as_percent_of_the_mean_size": 38.1, "mean_absolute_difference_in_changes_between_members_as_percent_of_their_mean_size": 160.0}, "RPBE against r²SCAN+rVV10": {"on_each_member's_sign": {"agree": 0, "disagree": 2}, "on_each_pair's_order": {"agree": 1, "disagree": 0}, "mean_difference": 0.66, "mean_absolute_difference_as_percent_of_the_mean_size": 628.6, "mean_absolute_difference_in_changes_between_members_as_percent_of_their_mean_size": 80.0}}}, {"quantity": "the adsorption energy, in eV", "methods_and_checks": ["Plane-wave PAW DFT on slabs in the DFT code, with no zero-point terms. A learned potential proposed the structures, r²SCAN+rVV10 converged them, and any other method is a single point on those. This sort of step missed our check against measurements. Against 3 measured activation energies of hydrides' and HCl's sticking on Si(001) and Ge(001), with zero-point terms added and the lowest of our mechanisms for each, r²SCAN+rVV10 was off by 0.33 eV on average (98% of their mean size), and too low in each. On the same structures the error was 0.26 eV (77%) in HSE06-D3(BJ), 0.21 eV (62%) in rev-vdW-DF2, 0.19 eV (57%) in RPBE. An apparent activation energy of sticking is only a rough measure of the saddle's energy from the gas. RPBE has no dispersion term, so can put a state that dispersion binds, as it does a large adsorbed molecule, far too high. The methods' agreement is therefore also counted without it."], "members": [{"member": "at neighbouring atoms of two dimers in one row (bare Si and bare Si)", "note": "Its own record lists a doubt.", "r²SCAN+rVV10": -0.41, "HSE06-D3(BJ)": -0.55, "rev-vdW-DF2": -0.39, "RPBE": 0.17}, {"member": "at the two atoms of one dimer (bare Si and bare Si)", "r²SCAN+rVV10": -0.41, "HSE06-D3(BJ)": -0.54, "rev-vdW-DF2": -0.4, "RPBE": 0.15}], "agreement": {"margin": 0.03, "all methods but RPBE": {"on_each_member's_sign": {"agree": 2, "disagree": 0}, "on_each_pair's_order": {"agree": 0, "disagree": 0, "too_close_to_tell": 1}}, "all methods": {"on_each_member's_sign": {"agree": 0, "disagree": 2}, "on_each_pair's_order": {"agree": 0, "disagree": 0, "too_close_to_tell": 1}}, "HSE06-D3(BJ) against r²SCAN+rVV10": {"on_each_member's_sign": {"agree": 2, "disagree": 0}, "on_each_pair's_order": {"agree": 0, "disagree": 0, "too_close_to_tell": 1}, "mean_difference": -0.135, "mean_absolute_difference_as_percent_of_the_mean_size": 32.9, "mean_absolute_difference_in_changes_between_members_as_percent_of_their_mean_size": null}, "rev-vdW-DF2 against r²SCAN+rVV10": {"on_each_member's_sign": {"agree": 2, "disagree": 0}, "on_each_pair's_order": {"agree": 0, "disagree": 0, "too_close_to_tell": 1}, "mean_difference": 0.015, "mean_absolute_difference_as_percent_of_the_mean_size": 3.7, "mean_absolute_difference_in_changes_between_members_as_percent_of_their_mean_size": null}, "RPBE against r²SCAN+rVV10": {"on_each_member's_sign": {"agree": 0, "disagree": 2}, "on_each_pair's_order": {"agree": 0, "disagree": 0, "too_close_to_tell": 1}, "mean_difference": 0.57, "mean_absolute_difference_as_percent_of_the_mean_size": 139.0, "mean_absolute_difference_in_changes_between_members_as_percent_of_their_mean_size": null}}}, {"quantity": "the reaction energy, in eV", "methods_and_checks": ["Plane-wave PAW DFT on slabs in the DFT code, with no zero-point terms. A learned potential proposed the structures, r²SCAN+rVV10 converged them, and any other method is a single point on those. This sort of step missed our check against measurements. Against 3 measured activation energies of hydrides' and HCl's sticking on Si(001) and Ge(001), with zero-point terms added and the lowest of our mechanisms for each, r²SCAN+rVV10 was off by 0.33 eV on average (98% of their mean size), and too low in each. On the same structures the error was 0.26 eV (77%) in HSE06-D3(BJ), 0.21 eV (62%) in rev-vdW-DF2, 0.19 eV (57%) in RPBE. An apparent activation energy of sticking is only a rough measure of the saddle's energy from the gas. RPBE has no dispersion term, so can put a state that dispersion binds, as it does a large adsorbed molecule, far too high. The methods' agreement is therefore also counted without it."], "members": [{"member": "at neighbouring atoms of two dimers in one row (bare Si and bare Si)", "note": "Its own record lists a doubt.", "r²SCAN+rVV10": -2.39, "HSE06-D3(BJ)": -2.51, "rev-vdW-DF2": -2.02, "RPBE": -1.3}, {"member": "at the two atoms of one dimer (bare Si and bare Si)", "r²SCAN+rVV10": -2.48, "HSE06-D3(BJ)": -2.65, "rev-vdW-DF2": -2.3, "RPBE": -1.53}], "agreement": {"margin": 0.03, "all methods but RPBE": {"on_each_member's_sign": {"agree": 2, "disagree": 0}, "on_each_pair's_order": {"agree": 1, "disagree": 0}}, "all methods": {"on_each_member's_sign": {"agree": 2, "disagree": 0}, "on_each_pair's_order": {"agree": 1, "disagree": 0}}, "HSE06-D3(BJ) against r²SCAN+rVV10": {"on_each_member's_sign": {"agree": 2, "disagree": 0}, "on_each_pair's_order": {"agree": 1, "disagree": 0}, "mean_difference": -0.145, "mean_absolute_difference_as_percent_of_the_mean_size": 6.0, "mean_absolute_difference_in_changes_between_members_as_percent_of_their_mean_size": 55.6}, "rev-vdW-DF2 against r²SCAN+rVV10": {"on_each_member's_sign": {"agree": 2, "disagree": 0}, "on_each_pair's_order": {"agree": 1, "disagree": 0}, "mean_difference": 0.275, "mean_absolute_difference_as_percent_of_the_mean_size": 11.3, "mean_absolute_difference_in_changes_between_members_as_percent_of_their_mean_size": 211.1}, "RPBE against r²SCAN+rVV10": {"on_each_member's_sign": {"agree": 2, "disagree": 0}, "on_each_pair's_order": {"agree": 1, "disagree": 0}, "mean_difference": 1.02, "mean_absolute_difference_as_percent_of_the_mean_size": 41.9, "mean_absolute_difference_in_changes_between_members_as_percent_of_their_mean_size": 155.6}}}]}